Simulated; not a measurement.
{"step": "N(CH3)2* + CH3OH* → HN(CH3)2* + CH3O*", "face": "W(110)", "about": "Part of a network of reactions for the thermal atomic layer deposition of W on itself. The slab was cut from the crystal at rev-vdW-DF2's lattice (a = 3.172 Å), and is 6.7 Å thick, with its lowest 50% of atoms held. In rev-vdW-DF2's tests of this slab with Cl, CO and an adatom, a finer k-mesh than the energies' moved an energy of adsorption by up to 0.04 eV (2.1%), a wider cell (where the site was the same) by 0.010 eV (0.5%), and more held layers by 0.02 eV (0.8%), where the percentages are of those energies' mean size.", "method": "Plane-wave PAW DFT in our DFT code. rev-vdW-DF2 made the structures and vibrations, from starts that learned potentials proposed, and r²SCAN+rVV10, optB88-vdW and RPBE are single points on those structures. optB88-vdW is close kin to rev-vdW-DF2, so their agreement shows little, and RPBE has no dispersion, so it binds large fragments too weakly. A star marks what is adsorbed. Each fragment is alone in its cell on a clean face, where a film that grows is crowded and rough. Energies are electronic, with no zero-point energy unless they say so. The slab is W64, with its lowest 32 atoms held, in a cell of 1.14 nm² by 25 Å, with a dipole correction. Its k-mesh is 3×3 for structures and 3×3 for energies, which are extrapolated from a Gaussian smearing of 0.2 eV. Each energy had a search for lower electronic states. rev-vdW-DF2's also tested for a magnet, and the other methods have spin only where it found one. Wavenumbers are with the slab held still, so by the reduced mass the stretch of a bond to one of its atoms is too low, by up to about half where that atom is much the lighter. Reactants and products are each at their lowest found, and apart, from runs that aren't among those timed here. Atoms count as bonded within 1.22 times the sum of their covalent radii plus 0.1 Å, and hollows of different stacking aren't told apart.", "search": "The learned potential PET-MAD began 18 scans and 40 guesses with the bonds half made, and refined the lowest, which it also tried at 24 other places. Another learned potential climbed from 32 copies of the lowest tops. DFT tried 2 of the lowest paths, and a lower one may exist. Moves between sites and conformers are taken to be faster than the step. One calculator jumped between all these structures, which is the likely cause of any warning on its trajectory's energy.", "known_errors": ["Against 15 barriers of small molecules on Ru, Rh, Ir and NiAl, derived from measurements (three are those of functionals that match molecular beams, one of them RPBE), the mean absolute error was 0.41 eV (46% of the mean size) in rev-vdW-DF2, 0.50 (55%) in r²SCAN+rVV10, 0.35 (39%) in optB88-vdW and 0.16 (18%) in RPBE. On average rev-vdW-DF2 put the 7 from the gas 0.56 eV (77%) too low, the 5 splittings on the surface 0.29 eV (31%) too low and the 3 recombinations 0.28 eV (22%) too high. In rev-vdW-DF2, 29 differences between them of over 0.2 eV (0.87 on average) were 58% off, and 86% had the right sign. So rev-vdW-DF2 missed our pass mark (0.2 eV and 25%, with differences under 50% off and 85% right in sign). RPBE met it. Trends between faces are barely tested. No measured case had a halogen, a precursor or a large ligand, or was on Mo or a silicide.", "A random 162 steps were searched again on PET-MAD alone, about three times as hard and from another seed. In rev-vdW-DF2 its top was over 0.1 eV lower (about 14% of a typical barrier) in 24, and that much higher in 11. Only 10 of the lower ones were converged saddles that lead to the products, and those were at most 0.5 eV lower.", "As a test of the program alone, VASP made r²SCAN+rVV10 single points on the same structures for 1099 steps of smaller fragments without spin. Its barriers differed from our DFT code's by a mean 0.004 eV (0.6% of their mean size), and by at most 0.03."], "outcome": "The top is a saddle that was converged on DFT's forces, with a negative curvature along its mode. DFT relaxations from its two sides gave the structures before and after it. Those could stop at 0.05 eV/Å, so either may be a shelf and no true minimum.", "top_above_the_reactants_eV": {"rev-vdW-DF2": 0.46, "r²SCAN+rVV10": 0.51, "optB88-vdW": 0.43, "RPBE": 0.41, "range": "0.10 eV, 22% of their mean size (0.08 eV without RPBE)"}, "reaction_energy_eV": {"rev-vdW-DF2": -0.74, "r²SCAN+rVV10": -0.8, "optB88-vdW": -0.78, "RPBE": -0.72, "range": "0.08 eV, 11% of their mean size (0.06 eV without RPBE)", "signs": "agree"}, "rates": {"about": "By transition-state theory, at kT/h over the highest in free energy of the top and the two sides, with no tunnelling, diffusion or count of equivalent paths. Where two fragments meet, a constant is per site, and is to be multiplied by both coverages. The adsorbate's atoms vibrate harmonically on a rigid slab, with imaginary modes and those under 50 cm⁻¹ raised to that, which understates the entropy of what is loosely bound.", "°C": [200, 300, 400], "forward": {"rev-vdW-DF2_zero_point_change_to_the_top_eV": -0.01, "rev-vdW-DF2_prefactor_over_the_top_at_300_°C_per_s": "4.4e+12", "log10_rate_constant_per_s": {"rev-vdW-DF2": [7.8, 8.7, 9.3], "r²SCAN+rVV10": [7.3, 8.3, 8.9], "optB88-vdW": [8.2, 9.0, 9.5], "RPBE": [8.4, 9.1, 9.7], "range": [1.1, 0.8, 0.8], "range_without_RPBE": [0.9, 0.7, 0.6]}}, "backward": {"rev-vdW-DF2_zero_point_change_to_the_top_eV": -0.09, "rev-vdW-DF2_prefactor_over_the_top_at_300_°C_per_s": "1.0e+13", "log10_rate_constant_per_s": {"rev-vdW-DF2": [1.1, 3.3, 4.8], "r²SCAN+rVV10": [0.0, 2.3, 4.0], "optB88-vdW": [1.1, 3.2, 4.7], "RPBE": [1.9, 3.9, 5.3], "range": [1.9, 1.6, 1.3], "range_without_RPBE": [1.1, 1.0, 0.8]}}}, "in_rev-vdW-DF2": {"apart": {"N(CH3)2*": "N to 2 W", "CH3OH*": "O to 1 W", "HN(CH3)2*": "N to 1 W", "CH3O*": "O to 3 W"}, "along_the_path": {"before": {"eV_against_the_top_on_the_structures_mesh": -0.39, "parting_O14–H15_Å": 0.98, "forming_N5–H15_Å": 4.14, "bonded": "N to 2 W; O to 1 W"}, "top": {"eV_against_the_top_on_the_structures_mesh": 0.0, "parting_O14–H15_Å": 0.99, "forming_N5–H15_Å": 2.35, "bonded": "N to 1 W; O to 1 W"}, "after": {"eV_against_the_top_on_the_structures_mesh": -0.85, "parting_O14–H15_Å": 1.84, "forming_N5–H15_Å": 1.04, "bonded": "N to 1 W; O to 1 W"}}, "at_the_top": {"bonds_to_the_slab_Å": {"N5–W(s)": [2.08], "O14–W(s)": [2.28]}, "own_bonds_Å": {"C1–N5": 1.47, "N5–C6": 1.47, "C10–O14": 1.45}, "bader_charge_e": -0.52, "bader_charges_e": {"C1": 0.3, "N5": -1.1, "C6": 0.3, "C10": 0.44, "O14": -1.11}, "work_function_eV": {"clean": 5.02, "with_it": 3.84}, "d_band_centre_of_the_bonded_atoms_when_clean_eV": 0.0, "largest_move_of_a_slab_atom_Å": 0.13, "wavenumbers_cm-1": "115i 34 71 78 109 139 159 180 199 219 265 279 284 325 497 557 903 951 991 1045 1048 1093 1101 1124 1173 1285 1352 1375 1394 1403 1410 1423 1425 1434 1437 2771 2849 2878 2912 2917 2941 2950 2999 3044 3419", "structure_Å": "C1 0.00 0.00 2.97; H2 0.72 -0.04 3.82; H3 0.05 -0.97 2.45; H4 -1.01 0.13 3.40; N5 0.34 1.11 2.06; C6 0.23 2.36 2.82; H7 0.62 3.22 2.24; H8 -0.81 2.57 3.12; H9 0.85 2.31 3.74; C10 4.40 0.37 3.28; H11 4.36 -0.71 3.04; H12 4.05 0.56 4.30; H13 5.43 0.73 3.15; O14 3.59 1.13 2.35; H15 2.64 0.86 2.43; W(s) 1.05 1.00 0.12; W(s) 3.83 1.04 0.09"}}, "run_times": ["a search for a fragment's poses with the learned potential PET-MAD (73 atoms): 294 s on 16 vCPUs (AMD EPYC).", "a search for a step's saddles with the learned potential PET-MAD (79 atoms): 1,145 s on 16 vCPUs (AMD EPYC).", "rev-vdW-DF2 search for a saddle and its ends in our DFT code, with the learned potential PET-MAD choosing the steps (79 atoms): 1,960 s on 16 vCPUs (Intel Xeon).", "rev-vdW-DF2 relaxation of a slab in our DFT code (64 atoms): 78 s on 16 vCPUs (Intel Xeon).", "rev-vdW-DF2 single point on a slab in our DFT code, with a search for lower electronic states, 3 runs (64 to 79 atoms): 122 to 820 s each on 16 vCPUs (AMD EPYC, Intel Xeon).", "r²SCAN+rVV10 single point on a slab in our DFT code, with a search for lower electronic states, 2 runs (64 to 79 atoms): 151 to 174 s each on 16 vCPUs (AMD EPYC).", "optB88-vdW single point on a slab in our DFT code, with a search for lower electronic states, 2 runs (64 to 79 atoms): 45 to 73 s each on 16 vCPUs (AMD EPYC).", "RPBE single point on a slab in our DFT code, with a search for lower electronic states, 2 runs (64 to 79 atoms): 29 to 49 s each on 16 vCPUs (AMD EPYC).", "searches for saddles and their ends with a learned potential, and not DFT (79 atoms): 29 s on one shared H100.", "rev-vdW-DF2 force constants of an adsorbate by finite differences in our DFT code, 3 runs (79 atoms): 961 to 1,924 s each on 16 vCPUs (AMD EPYC, Intel Xeon)."]}